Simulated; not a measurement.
{"formula": "MgCdSeS", "space_group": "P3m1", "property": "dielectric response", "method": {"name": "r²SCAN perturbation theory for the field, and r²SCAN+rVV10 finite displacements for the vibrations, at 0 K", "program": "dft", "known_error": "In our tests against measurements, in r²SCAN, electronic permittivities of main-group and closed-shell compounds were typically 4% too high (65 crystals), and static ones under 20 were 4% off (85, mostly measured at room temperature)."}, "notes": ["The indices and the reflectance, at normal incidence, hold well below the gap and above the vibrations, and the polarisability is by Clausius and Mossotti's relation. A single permittivity is a mean over directions, and the single index and the reflectance follow from the mean electronic permittivity. The principal indices are listed lowest first, and the birefringence is their spread.", "Tensors have x along a and y in the plane of a and b, and a Born tensor is that of the atom at its site's listed position, with a row for each direction of the field.", "The listed frequencies are harmonic, at Γ and transverse, with each degenerate set given once. Stability away from Γ wasn't calculated.", "The static permittivity is for a cell that keeps its shape, so it leaves out any part from a piezoelectric strain.", "The remaining notes are on the crystal's structure and ground state.", "The gap in r²SCAN+rVV10 is typically 20 to 30% too narrow, by our tests."], "values": {"static_permittivity": 7.77, "electronic_permittivity": 4.89, "ionic_permittivity": 2.88, "refractive_index": 2.21, "principal_refractive_indices": [2.203, 2.216, 2.216], "birefringence": 0.013, "reflectance_below_the_gap": 0.142, "electronic_polarisability_Å3_per_formula_unit": 13.7, "static_permittivity_tensor": [[7.64, 0, 0], [0, 7.64, 0], [0, 0, 8.04]], "electronic_permittivity_tensor": [[4.91, 0, 0], [0, 4.91, 0], [0, 0, 4.85]], "born_charges_e": [{"site": "Mg", "mean": 1.98, "tensor": [[1.86, 0, 0], [0, 1.86, 0], [0, 0, 2.23]]}, {"site": "Cd", "mean": 2.06, "tensor": [[2.12, 0, 0], [0, 2.12, 0], [0, 0, 1.94]]}, {"site": "Se", "mean": -2.03, "tensor": [[-2.05, 0, 0], [0, -2.05, 0], [0, 0, -1.99]]}, {"site": "S", "mean": -2.01, "tensor": [[-1.92, 0, 0], [0, -1.92, 0], [0, 0, -2.18]]}], "infrared_active_frequencies_cm-1": [56, 161, 179, 263, 275, 315], "permittivity_that_each_adds": [0.05, 0.2, 0.92, 0.05, 0.81, 0.84], "other_optical_frequencies_cm-1": [], "highest_polar_longitudinal_frequency_cm-1": 357}, "structure": {"cell": {"a": 4.158, "c": 6.79}, "sites": [["Mg", "1a", 0, 0, 0], ["Cd", "1b", "1/3", "2/3", 0.4708], ["Se", "1a", 0, 0, 0.6208], ["S", "1b", "1/3", "2/3", 0.0972]], "relaxed_in": "r²SCAN+rVV10", "starting_structure": "a calculated one from the Open Quantum Materials Database"}, "ground_state": {"method": "r²SCAN+rVV10", "program": "dft", "energy_above_hull_meV_per_atom": 64, "magnetic_order": "none"}, "notes_on_the_results": {"notes": ["Of the 2.88 that the ions add to the mean permittivity, 0.92 comes from the vibration at 179 cm⁻¹ (kinetic energy 62% Se and 38% Cd), 0.84 from that at 315 cm⁻¹ (56% Mg and 44% S) and 0.81 from that at 275 cm⁻¹ (76% Mg and 18% S). The lowest vibration that adds 0.1 or more is at 161 cm⁻¹ (49% Se and 46% Cd), and adds 0.20. The polar vibrations' mean frequency, weighted by what each adds and taken over inverse squares, is 224 cm⁻¹. That leaves out those under 161 cm⁻¹, which together add only 0.05.", "The lowest optical vibration's kinetic energy is 42% S, 34% Mg and 17% Cd, and the highest one's 56% Mg and 44% S."]}, "run_times": {"this_property": ["r²SCAN+rVV10 finite-difference Γ-point phonons with their ground state (4 atoms, 196 k-points): 20 s on 16 vCPUs (AMD EPYC).", "r²SCAN DFPT permittivity and Born charges with their ground state (4 atoms, 196 k-points, further k-points of its own for the field's response): 44 s on 4 vCPUs (Intel Xeon 6975P-C).", "Together these used 8.3 vCPU-minutes."]}}